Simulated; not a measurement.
{"material": "amorphous SiO₂/largely crystalline HfO₂ with an oxide layer of 75% Al and 25% Ba", "family": "dipole layers between amorphous silica and largely crystalline hafnia", "design": {"dopant": "Ba", "codopant": "Al", "share": 75}, "added_cations_1e14_per_cm2": {"Al": 5.44, "Ba": 1.81}, "method": "Learned potentials made this structure. NEP89 quenched the two films, and PET-MAD relaxed them, and then, with every mass set to 25 u, melted the middle of the stack at 5000 K, held it at 3200 K for 4.5 ps, cooled it to 1400 K in 9 ps and then to 100 K, and relaxed it. r²SCAN at 500 eV (PAW, Γ point, dipole correction) then relaxed it for up to 12 steps, towards 0.12 eV/Å. Atoms tagged 0 stayed where the potentials put them, and those tagged 2 moved as one body. The undoped stacks' and crystalline oxides' values were calculated beforehand in the DFT code, with the same PAW files. A threshold shift is the vacuum step of a blank, which is the same stack with a layer of HfO₂, less this stack's.", "check_against_measurements": "This method missed its check: for six elements, differences between mean shifts were 0.32 V off, where 0.25 was allowed and predicting no change gives 0.44. That supports a large change's direction, and not its size. The other quantities are unchecked. Measured with Al alone, in other stacks: +40 mV for each 10¹⁴/cm² (Suarez-Segovia et al., IEEE Electron Device Letters), and +0.12 V for 0.56 nm of its oxide (Zheng et al., IEEE Transactions on Electron Devices, 2022). No measured shift was compared for Ba.", "limits": "There is no silicon channel, gate metal or fixed charge, and the layer was put at the interface by hand. The potentials have no explicit long-range electrostatics. PET-MAD's energies favour large dipoles more than r²SCAN's do, so it probably exaggerates differences between layers. The slab's free faces can set its gap. The melt's height is fixed by an assumed volume for each oxide, which the added thickness mostly repeats.", "note": "This is one small glass. Its step scatters from glass to glass by 0.6 to 1.2 V, depending on the layer, so only the mean of many is a prediction. A state's shares are as the DFT code divides it among the atoms, and another division would give other shares.", "zero_of_the_shifts": "The blank only adds HfO₂ to HfO₂, which should shift nothing, yet its vacuum step lies 0.26 ± 0.05 V from that of the stack with no layer, for an unknown cause. So the zero of these shifts is unsure by about that much, and those from the blank were mostly more negative than the measured ones.", "threshold_shift_of_all_cells_V": {"mean": -0.43, "standard_error": 0.08, "cells": 127, "mean_from_the_stack_with_no_layer": -0.165}, "r2SCAN": {"vacuum_step_hafnia_less_silica_eV": 0.195, "slab_gap_eV": 3.747, "highest_filled_state_shares": {"O": 0.95, "Si": 0.0, "Hf": 0.05, "Al": 0.0, "Ba": 0.0}, "lowest_empty_state_shares": {"O": 0.69, "Si": 0.17, "Hf": 0.02, "Al": 0.02, "Ba": 0.1}, "threshold_shift_V": -1.485, "largest_force_left_eV_per_angstrom": 0.093, "dopants": {"Al": {"effective_coordination_number": 3.96, "oxygen_bond_angstrom": 1.769, "share_of_its_oxygens_on_Si": 0.5, "share_of_its_oxygens_on_Hf": 0.45}, "Ba": {"effective_coordination_number": 5.14, "oxygen_bond_angstrom": 2.738, "share_of_its_oxygens_on_Si": 0.78, "share_of_its_oxygens_on_Hf": 0.0}}, "Si_O_Si_bridges": 41, "oxygens_on_one_Si": 14, "O_O_bonds": 0}, "structure_from_the_learned_potentials": {"cell_angstrom": [10.5, 10.5, 29.0], "elements": "O Si O Si O O O Si Si Si Si O O O O O O O Si O O O O O O O O Si Si O O O Si Si Si Si O O O O O Si O Si Si O O Si O O O Si Si Si O O Si O O O O O O O O O O Si Si O O Si O O O Hf Hf O O O O Hf Hf O O Hf O O O Hf Hf O Hf O O O O O O Hf Hf Hf O Hf Hf O O O O O O O O O Hf Hf Hf O O O O Hf Hf O O O Hf O O Hf O Hf Hf O Hf O O O O Hf O O O O Al Al O O Ba O O Al O Al Ba Al O O O O O Al O", "tags": "0001110010001000011100110010001011000011000011100001111111001111101111101221112211222212211111211122221112111111111222212222221111212121221222221111111111111111111", "positions_angstrom": [[5.39, 8.342, 5.881], [2.246, 3.444, 5.965], [2.34, 6.485, 7.949], [3.52, 8.849, 11.07], [9.068, 4.948, 10.731], [4.569, 2.763, 15.145], [1.194, 2.421, 5.247], [0.856, 8.887, 6.463], [8.291, 3.72, 9.926], [4.861, 2.137, 6.579], [2.404, 6.354, 6.32], [0.125, 1.775, 7.572], [0.628, 0.817, 11.605], [1.341, 10.381, 6.026], [5.27, 7.155, 8.196], [6.27, 3.005, 6.591], [5.158, 4.375, 8.44], [3.181, 4.114, 10.01], [2.078, 1.184, 11.049], [0.136, 7.956, 17.624], [3.773, 2.955, 5.672], [7.704, 4.504, 8.475], [10.105, 1.196, 15.244], [3.516, 4.688, 12.747], [3.962, 6.274, 5.951], [1.108, 8.76, 8.061], [2.454, 8.023, 10.17], [6.443, 4.4, 7.444], [5.823, 9.786, 6.494], [7.312, 9.922, 5.906], [6.909, 0.677, 10.016], [1.628, 7.661, 5.725], [7.26, 9.165, 15.421], [6.247, 1.844, 10.986], [0.986, 2.712, 8.552], [5.941, 8.342, 9.052], [6.418, 5.698, 6.452], [5.719, 9.681, 8.123], [3.094, 10.425, 11.036], [8.808, 1.286, 12.566], [4.353, 1.982, 8.13], [0.433, 1.247, 6.069], [5.031, 0.62, 6.021], [8.786, 10.09, 6.458], [9.579, 1.069, 11.224], [5.028, 8.531, 10.42], [3.585, 8.217, 12.534], [1.553, 7.498, 8.962], [9.752, 8.802, 6.195], [9.444, 0.815, 5.607], [1.853, 4.984, 5.63], [2.665, 3.998, 11.558], [0.126, 5.127, 10.281], [10.192, 8.053, 16.056], [9.177, 2.277, 10.134], [2.523, 2.443, 11.978], [9.081, 2.269, 15.788], [4.791, 2.301, 10.478], [0.121, 3.906, 9.199], [8.699, 10.322, 8.074], [7.459, 8.495, 9.563], [8.828, 8.809, 15.678], [6.497, 7.701, 15.576], [0.373, 6.598, 9.66], [1.82, 1.768, 9.559], [2.088, 3.343, 7.564], [1.211, 4.845, 11.49], [8.015, 10.074, 9.508], [4.326, 3.21, 9.222], [6.994, 3.309, 10.79], [6.09, 1.357, 12.487], [5.295, 6.881, 6.595], [2.37, 3.956, 15.37], [7.719, 0.564, 23.749], [7.391, 9.314, 21.935], [1.94, 4.104, 18.514], [7.116, 0.393, 18.299], [0.289, 10.371, 17.652], [10.16, 0.568, 23.698], [4.862, 9.32, 21.739], [2.801, 9.324, 18.228], [7.214, 7.554, 18.543], [1.029, 4.063, 22.224], [2.468, 4.062, 23.751], [4.909, 7.568, 23.697], [8.865, 5.814, 23.324], [8.754, 7.526, 19.906], [7.719, 4.063, 23.753], [2.142, 2.313, 21.936], [9.786, 2.358, 19.68], [4.648, 5.785, 19.618], [3.207, 2.581, 17.8], [6.35, 2.738, 16.152], [8.715, 0.655, 19.617], [2.469, 0.562, 23.75], [6.577, 4.61, 15.98], [0.678, 2.468, 18.217], [0.75, 4.154, 20.158], [7.391, 2.315, 21.937], [3.614, 5.813, 23.325], [3.614, 9.312, 23.324], [6.279, 4.065, 22.225], [8.444, 6.064, 17.762], [9.672, 5.706, 19.624], [9.896, 9.342, 19.393], [2.141, 9.314, 21.936], [6.0, 0.639, 20.078], [6.072, 7.344, 20.164], [8.715, 3.986, 19.65], [3.486, 0.765, 19.743], [8.253, 1.998, 17.197], [5.772, 2.034, 17.916], [6.738, 10.439, 16.251], [4.491, 5.91, 14.884], [4.744, 2.457, 19.634], [1.028, 0.564, 22.225], [8.865, 2.314, 23.326], [10.16, 4.069, 23.694], [10.114, 2.321, 21.74], [5.905, 4.116, 20.065], [7.72, 7.563, 23.75], [1.029, 7.564, 22.222], [8.864, 9.313, 23.325], [2.469, 7.562, 23.748], [10.113, 9.323, 21.739], [10.112, 5.822, 21.739], [4.408, 9.414, 19.692], [5.81, 9.214, 18.347], [0.389, 5.356, 17.948], [2.015, 7.502, 18.494], [2.141, 5.812, 21.936], [1.966, 0.786, 18.37], [6.278, 7.564, 22.224], [8.296, 9.225, 18.146], [6.278, 0.563, 22.224], [0.797, 7.602, 20.044], [7.392, 5.813, 21.938], [10.16, 7.569, 23.695], [3.528, 7.552, 19.904], [3.614, 2.313, 23.326], [4.864, 2.319, 21.742], [4.909, 4.068, 23.697], [4.91, 0.565, 23.696], [4.862, 5.822, 21.741], [3.843, 4.321, 14.48], [7.428, 0.861, 13.469], [2.234, 0.885, 16.147], [0.773, 0.491, 20.071], [5.917, 7.322, 12.883], [9.534, 3.803, 15.825], [3.42, 4.056, 19.888], [0.697, 0.068, 15.918], [3.013, 5.817, 18.074], [5.739, 6.146, 16.13], [1.854, 6.75, 13.859], [2.989, 2.444, 16.015], [7.148, 9.633, 13.85], [10.196, 6.533, 15.473], [9.217, 10.125, 10.56], [5.61, 6.336, 17.861], [7.709, 2.096, 14.766], [9.627, 5.317, 16.652], [0.85, 8.912, 15.267]]}, "structure_after_r2SCAN": {"cell_angstrom": [10.5, 10.5, 29.0], "elements": "O Si O Si O O O Si Si Si Si O O O O O O O Si O O O O O O O O Si Si O O O Si Si Si Si O O O O O Si O Si Si O O Si O O O Si Si Si O O Si O O O O O O O O O O Si Si O O Si O O O Hf Hf O O O O Hf Hf O O Hf O O O Hf Hf O Hf O O O O O O Hf Hf Hf O Hf Hf O O O O O O O O O Hf Hf Hf O O O O Hf Hf O O O Hf O O Hf O Hf Hf O Hf O O O O Hf O O O O Al Al O O Ba O O Al O Al Ba Al O O O O O Al O", "tags": "0001110010001000011100110010001011000011000011100001111111001111101111101221112211222212211111211122221112111111111222212222221111212121221222221111111111111111111", "positions_angstrom": [[5.39, 8.342, 5.881], [2.246, 3.444, 5.965], [2.34, 6.485, 7.949], [3.506, 8.884, 11.053], [9.065, 4.94, 10.716], [4.525, 2.99, 15.17], [1.194, 2.421, 5.247], [0.856, 8.887, 6.463], [8.303, 3.711, 9.906], [4.861, 2.137, 6.579], [2.404, 6.354, 6.32], [0.125, 1.775, 7.572], [0.62, 0.846, 11.605], [1.341, 10.381, 6.026], [5.27, 7.155, 8.196], [6.27, 3.005, 6.591], [5.158, 4.375, 8.44], [3.204, 4.14, 10.028], [2.073, 1.222, 11.062], [0.066, 8.22, 17.648], [3.773, 2.955, 5.672], [7.704, 4.504, 8.475], [10.052, 1.476, 15.243], [3.504, 4.779, 12.745], [3.962, 6.274, 5.951], [1.108, 8.76, 8.061], [2.459, 8.026, 10.158], [6.443, 4.4, 7.444], [5.823, 9.786, 6.494], [7.312, 9.922, 5.906], [6.893, 0.667, 10.013], [1.628, 7.661, 5.725], [7.207, 9.447, 15.492], [6.236, 1.846, 10.975], [0.986, 2.712, 8.552], [5.941, 8.342, 9.052], [6.418, 5.698, 6.452], [5.719, 9.681, 8.123], [3.077, 10.457, 11.005], [8.788, 1.366, 12.553], [4.353, 1.982, 8.13], [0.433, 1.247, 6.069], [5.031, 0.62, 6.021], [8.786, 10.09, 6.458], [9.569, 1.093, 11.233], [5.014, 8.564, 10.4], [3.556, 8.311, 12.533], [1.553, 7.498, 8.962], [9.752, 8.802, 6.195], [9.444, 0.815, 5.607], [1.853, 4.984, 5.63], [2.666, 4.051, 11.579], [0.122, 5.133, 10.278], [10.132, 8.332, 16.085], [9.179, 2.263, 10.097], [2.517, 2.487, 11.979], [9.031, 2.561, 15.772], [4.781, 2.291, 10.464], [0.121, 3.906, 9.199], [8.699, 10.322, 8.074], [7.462, 8.499, 9.549], [8.774, 9.103, 15.724], [6.43, 7.994, 15.676], [0.36, 6.6, 9.633], [1.823, 1.791, 9.562], [2.088, 3.343, 7.564], [1.202, 4.859, 11.475], [8.014, 10.08, 9.517], [4.318, 3.216, 9.228], [6.996, 3.29, 10.736], [6.079, 1.431, 12.49], [5.295, 6.881, 6.595], [2.357, 4.249, 15.37], [7.61, 0.876, 23.764], [7.282, 9.626, 21.951], [1.847, 4.41, 18.517], [7.031, 0.7, 18.331], [0.219, 10.651, 17.667], [10.051, 0.881, 23.714], [4.753, 9.632, 21.755], [2.744, 9.64, 18.245], [7.122, 7.859, 18.558], [0.919, 4.376, 22.24], [2.359, 4.375, 23.766], [4.8, 7.88, 23.713], [8.756, 6.126, 23.34], [8.655, 7.825, 19.914], [7.61, 4.376, 23.769], [2.032, 2.626, 21.952], [9.707, 2.677, 19.701], [4.545, 6.092, 19.644], [3.128, 2.879, 17.811], [6.315, 2.996, 16.166], [8.629, 0.981, 19.619], [2.36, 0.875, 23.766], [6.526, 4.872, 15.985], [0.6, 2.762, 18.233], [0.657, 4.473, 20.161], [7.282, 2.627, 21.953], [3.504, 6.125, 23.341], [3.505, 9.624, 23.34], [6.169, 4.377, 22.241], [8.354, 6.382, 17.747], [9.584, 6.008, 19.632], [9.8, 9.647, 19.418], [2.032, 9.626, 21.952], [5.907, 0.938, 20.088], [5.962, 7.676, 20.17], [8.625, 4.296, 19.643], [3.399, 1.077, 19.774], [8.191, 2.293, 17.171], [5.708, 2.349, 17.931], [6.682, 10.761, 16.25], [4.483, 6.156, 14.873], [4.654, 2.773, 19.651], [0.918, 0.876, 22.241], [8.756, 2.626, 23.342], [10.051, 4.381, 23.71], [10.005, 2.633, 21.756], [5.804, 4.428, 20.075], [7.61, 7.876, 23.766], [0.92, 7.876, 22.238], [8.755, 9.626, 23.34], [2.36, 7.874, 23.764], [10.004, 9.635, 21.754], [10.003, 6.135, 21.755], [4.334, 9.726, 19.71], [5.722, 9.531, 18.342], [0.277, 5.612, 17.934], [1.951, 7.838, 18.546], [2.032, 6.124, 21.952], [1.889, 1.086, 18.403], [6.169, 7.876, 22.24], [8.21, 9.532, 18.166], [6.169, 0.875, 22.24], [0.699, 7.915, 20.065], [7.282, 6.125, 21.954], [10.051, 7.881, 23.711], [3.432, 7.866, 19.943], [3.505, 2.625, 23.342], [4.754, 2.632, 21.758], [4.8, 4.38, 23.713], [4.8, 0.878, 23.712], [4.753, 6.135, 21.756], [3.852, 4.543, 14.487], [7.417, 1.068, 13.526], [2.17, 1.169, 16.161], [0.68, 0.793, 20.081], [5.924, 7.641, 13.003], [9.464, 4.101, 15.796], [3.321, 4.365, 19.888], [0.639, 0.346, 15.942], [2.902, 6.144, 18.082], [5.694, 6.403, 16.168], [1.871, 6.958, 14.029], [2.929, 2.72, 16.037], [7.113, 9.846, 13.902], [10.104, 6.822, 15.472], [9.199, 10.136, 10.587], [5.52, 6.608, 17.885], [7.673, 2.384, 14.727], [9.525, 5.607, 16.653], [0.796, 9.185, 15.298]]}, "run_times": ["melt and quench of 2 cells with the learned potential PET-MAD, 64 runs (163 atoms): 2,420 to 5,878 s each on 4 vCPUs (AMD EPYC, Intel Xeon).", "r²SCAN relaxation, 127 runs (163 atoms): 106 to 1,000 s each on 16 vCPUs (AMD EPYC, Intel Xeon).", "HSE06 single point, 4 runs (163 atoms): 404 to 1,352 s each on 16 vCPUs (AMD EPYC, Intel Xeon)."]}